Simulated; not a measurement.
{"formula": "Sr2(PO4)I", "space_group": "P2_1/c", "property": "effective masses", "method": {"name": "r²SCAN without spin–orbit coupling or phonons, as the bare bands' conductivity masses, averaged over each edge's carriers at 300 K", "program": "The DFT code and BoltzTraP2 26.3.1", "known_error": "In our tests against HSE06 with spin–orbit coupling, r²SCAN's mean masses were 8% off for the electrons of 12 semiconductors and 13% off for the holes of nine, which were mostly too light."}, "notes": ["A carrier's mass is the harmonic mean over directions.", "The distance to the next band is the least at one k-point, among the states within 0.1 eV of the edge.", "Spin–orbit coupling on its heavy atoms can change the masses markedly.", "Values are capped at 50 mₑ. A heavier mass is only rough, and the interpolation's noise can make it far too light.", "Coordinates of k are in the reciprocal axes of the conventional cell.", "The remaining notes are on the crystal's structure and ground state.", "The gap in r²SCAN is typically 20 to 30% too narrow, by our tests.", "With spin–orbit coupling a gap in r²SCAN is usually too narrow, so it needn't be nearer the real one than the gap without."], "caution": "The crystal's structure or ground state is in some doubt; see the notes after the results.", "values": {"electron_mass_mₑ": 0.42, "electron_masses_by_direction_mₑ": {"along b": 0.35, "along c": 0.37, "normal to the bc plane": 0.61}, "electron_density_of_states_mass_mₑ": 0.42, "effective_density_of_conduction_states_at_300_K_per_cm3": 6.8e+18, "conduction_bottom_at": "Γ", "distance_to_the_next_conduction_band_eV": 0.8, "hole_mass_mₑ": 1.7, "hole_masses_by_direction_mₑ": {"along b": 0.62, "along c": 6.2, "normal to the bc plane": "over 50"}, "hole_density_of_states_mass_mₑ": 4.0, "effective_density_of_valence_states_at_300_K_per_cm3": 2e+20, "valence_top_at": "zone-boundary point k = (0.5, 0, 0)", "distance_to_the_next_valence_band_eV": 0.0}, "structure": {"cell": {"a": 9.157, "b": 8.93, "c": 8.436, "beta": 112.09}, "sites": [["Sr", "4e", 0.1475, 0.1954, 0.0381], ["Sr", "4e", 0.2463, 0.6718, 0.9495], ["P", "4e", 0.0415, 0.5531, 0.2417], ["O", "4e", 0.0684, 0.1121, 0.7113], ["O", "4e", 0.1039, 0.5824, 0.4365], ["O", "4e", 0.1238, 0.6656, 0.1646], ["O", "4e", 0.139, 0.0825, 0.3346], ["I", "4e", 0.4912, 0.0998, 0.743]], "relaxed_in": "r²SCAN", "starting_structure": "a calculated one from the Materials Project"}, "ground_state": {"method": "r²SCAN", "program": "dft", "energy_above_hull_meV_per_atom": 0, "magnetic_order": "none"}, "notes_on_the_results": {"notes": ["The valence band comes within 0.02 eV of its top at Γ too.", "Holes, whose edge lies at the zone-boundary point k = (0.5, 0, 0): 0.62 mₑ along b, 6.15 along c and 130 normal to the bc plane, with a harmonic mean of 1.69. Their band comes within 0.02 eV of that edge at Γ, where the gap counts as direct. Their density-of-states mass, with all bands and valleys, is 3.98 mₑ. At the edge's own wavevector, the next band lies 0.14 eV lower. Among the states within 0.1 eV of the edge, that vertical distance falls to zero.", "The remaining notes are on the crystal's structure and ground state.", "The ground state's band edges weren't searched for again with spin–orbit coupling, so its gap with that may be too wide."]}, "run_times": {"this_property": ["r²SCAN single point with band energies, 6 runs (32 atoms, 16 k-points): from 21 s (bands at 32 k-points) to 80 s (bands at 320 k-points) on 16 vCPUs (AMD EPYC), summing to 4.5 min.", "BoltzTraP2, band interpolation and Boltzmann transport (32 atoms, 6 bands, 540 irreducible k-points): 10 s on 4 vCPUs (Intel Xeon).", "Together these used 72 vCPU-minutes."]}}